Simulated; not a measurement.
{"formula": "PdSO4", "space_group": "C2/c", "property": "point defect", "of": {"defect": "N on O's site", "site": ["O", "8f", 0.1682, 0.0577, 0.7856]}, "method": {"name": "HSE06 supercell at one k-point, with the atoms held where r²SCAN left them after a search in PBEsol, and corrected for its size", "program": "VASP 6.6.1, with our DFT code for the band gap and the permittivities, and pydefect 0.10.1 for the correction", "known_error": "Only two deep acceptors' levels were checked, which were 0.06 and 0.13 eV deeper than measured."}, "notes": ["Charges from +1 to −1 were calculated, in a supercell of 48 atoms whose images lie 9.6 Å apart. There, at one mean-value k-point, away from Γ, VASP relaxed nine defect structures with PBEsol, and then, with r²SCAN, the best at each charge that the defect held. A relaxation stops, often at its first step in the second functional, once it is predicted to gain under 4 meV more in the first or 8 meV in the second, and that gain is counted. One that runs out of steps may have up to 50 meV left. The size correction (after Kumagai and Oba) uses a static permittivity of 5.1 to 6.4 by axis. Of two sites it is on the one that is lowest at a charge of −1, by 0.02 eV in PBEsol. Its other charges were started only there, and on another site its levels may differ.", "Only the nearest neighbours are listed, so longer bonds may be left out.", "In such a compound of Pd, HSE06's gap may be too wide as well as too narrow, and the levels' depths err with it.", "The remaining notes are on the crystal's structure and ground state.", "In our tests on compounds of Rh, Ir, Pd, Pt or Au with oxygen or a halogen, the gap in r²SCAN was typically 30 to 50% narrower than HSE06's, which may itself be too wide."], "caution": "Some of these results are doubtful; see the notes after them.", "structure": {"cell": {"a": 7.471, "b": 6.02, "c": 7.691, "beta": 99.67}, "sites": [["Pd", "4c", 0.25, 0.25, 0], ["S", "4e", 0, 0.0779, 0.25], ["O", "8f", 0.0135, 0.2173, 0.0932], ["O", "8f", 0.1682, 0.0577, 0.7856]], "relaxed_in": "r²SCAN", "starting_structure": "a calculated one from the Materials Project"}, "values": {"host_band_gap_eV": 3.15, "stable_charges": [0, -1], "transition_levels": [{"charges": "0/-1", "above_valence_band_eV": 2.21, "below_conduction_band_eV": 0.94}]}, "ground_state": {"method": "r²SCAN", "program": "our DFT code", "energy_above_hull_meV_per_atom": 9, "magnetic_order": "none"}, "notes_on_the_results": {"notes": ["VASP then ran HSE06 on four of the defect's structures and on the perfect cell, with the atoms held. Those are the states that were stable in r²SCAN or might become so, and the hybrid hasn't tested any other charge. The valence-band top is the perfect cell's highest level, moved by r²SCAN's step from its k-point to the true top, and the gap of 3.2 eV is HSE06's by our DFT code.", "As the Fermi level rises through the gap, the defect's charge goes from 0 to −1. (0/−1) lies 2.21 eV above the valence-band top and 0.94 eV below the conduction-band bottom. No positive state was found to be stable in the gap (though the crossing (+1/0) lies only 0.50 eV inside the valence band).", "Counting from the valence-band top, the study from r²SCAN's energies, in the same gap, has (+1/0) at 0.45 eV; (0/−1) at 2.15 eV.", "At a charge of −1, it has 1 S at 1.50 Å and 1 Pd at 1.96 Å, where O had 1 S at 1.48 Å and 1 Pd at 2.02 Å. At a charge of 0, with one unpaired electron and 58% of the atoms' spin on one N, it has 1 S at 1.58 Å and 1 Pd at 1.89 Å, where O had 1 S at 1.48 Å and 1 Pd at 2.02 Å.", "At a charge of +1, HSE06 leaves a force of 2.3 eV/Å, net of any in the perfect cell, on an atom of a localised state that misses being stable by 0.50 eV, so that state might gain up to some tenths of an eV by relaxing.", "The remaining notes are on the crystal's structure and ground state.", "The crystal lies 9 meV per atom above another structure of this formula, one from OQMD in space group P4_2/m."]}, "run_times": {"this_property": ["Our DFT code, r²SCAN single point (12 atoms, 63 k-points): 6 s on 4 vCPUs (Intel Xeon Platinum 8488C).", "Our DFT code, HSE06 single point (12 atoms, 108 k-points): 41 s on 16 vCPUs (Intel Xeon).", "Our DFT code, r²SCAN single point with band energies (12 atoms, 108 k-points, bands at 4 k-points): 6 s on 4 vCPUs (AMD EPYC 9R45).", "Our DFT code, r²SCAN DFPT Γ-point phonons, permittivity and Born charges with their ground state (12 atoms, 147 k-points, further k-points of its own for the field's response): 6.8 min on 4 vCPUs (AMD EPYC 7R43).", "pydefect, finite-size charge corrections, 16 runs: 2 to 3 s each on 4 vCPUs (AMD EPYC), summing to 39 s.", "Its runs, timed or not, include those on the perfect crystal, and the semilocal search for the defect's structures."]}}